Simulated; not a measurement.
{"formula": "TlAg2ReBr8", "space_group": "P2/m", "property": "altermagnetism and spin splitting", "method": {"name": "r²SCAN+rVV10", "program": "dft", "known_error": "Its classing of a given order agreed with a second analysis for all 137 antiferromagnets in our tests, so it is as sure as the calculated order and structure."}, "notes": ["The values leave out spin–orbit coupling.", "The remaining notes are on the crystal's structure and ground state.", "Without a U, the gap in r²SCAN+rVV10 of a compound with moments on an open d shell can be several times too narrow.", "The magnetic orders were compared without spin–orbit coupling, which is strong on Re, and can change which is lowest.", "r²SCAN+rVV10 can choose the wrong magnetic order, or give one to a crystal that really has none."], "values": {"is_altermagnet": false, "largest_spin_moment_within_a_sphere_μB": 1.7}, "structure": {"cell": {"a": 6.01, "b": 8.36, "c": 6.808, "beta": 95.18}, "sites": [["Tl", "1a", 0, 0, 0], ["Ag", "2k", 0, 0.2287, 0.5], ["Re", "1b", 0, 0.5, 0], ["Br", "2m", 0.2859, 0, 0.6718], ["Br", "2n", 0.224, 0.5, 0.7065], ["Br", "4o", 0.2523, 0.2894, 0.16]], "relaxed_in": "r²SCAN+rVV10", "starting_structure": "a calculated one from the Alexandria database"}, "ground_state": {"method": "r²SCAN+rVV10", "program": "dft", "energy_above_hull_meV_per_atom": 38, "magnetic_order": "antiferromagnetic"}, "notes_on_the_results": {"notes": ["In the calculated order, spins are parallel out to 6.01 Å, and opposed in all of the Re–Re pairs at 6.81 Å and in none at 8.36 Å. The real crystal's pattern can be another.", "It isn't an altermagnet, since a translation takes one spin's atoms to the other's, which makes the two spins' bands the same at every k-point. None of the orders that were searched is one.", "The remaining notes are on the crystal's structure and ground state.", "The crystal's relaxation began in space group P-1 with 12 atoms in the primitive cell, and ended within 0.03 Å of the higher symmetry of space group P2/m."]}}